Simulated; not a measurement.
{"series": "Ions by the loss of Cl from NbOClₙ, in the gas", "what_changes": "the number of Cl ligands, n", "about": "These values are gathered from the members' own records, and the series may have further members that aren't given here. A pair of members is compared in the methods that have both. The methods disagree on it if two put it in opposite orders, each by more than any stated margin, and it's otherwise too close to tell if one is within that margin. Signs are counted likewise. A percentage is null where the mean size is within the margin. Agreement between methods doesn't show that they're right.", "quantities": [{"quantity": "the threshold at 0 K of dissociative attachment, with the electron on what is lost, in eV", "methods_and_checks": ["A threshold is the least energy that an electron has to bring for the parts at rest, with no barrier or resonance calculated, and a negative one means that the step gives out energy. Single points in PySCF, in a triple-zeta basis with diffuse functions (quadruple zeta for CCSD(T)), on ωB97X-D3(BJ) structures, with a shared spin–orbit shift and, unless the value is vertical, zero-point energy. A member may never have been made. Each ion has the lowest form that any start reached. Other isomers weren't searched for, and may lie lower. Thresholds of attachment aren't checked against measurements."], "members": [{"member": "e⁻ + NbOCl → NbO + Cl⁻", "ωB97M-V": 0.98, "PBE0-D3(BJ)": 0.89, "r²SCAN-D4": 0.95, "B2GP-PLYP-D3(BJ)": 1.0, "CCSD(T)": 0.92}, {"member": "e⁻ + NbOCl2 → NbOCl + Cl⁻", "ωB97M-V": 1.23, "PBE0-D3(BJ)": 1.26, "r²SCAN-D4": 1.33, "B2GP-PLYP-D3(BJ)": 1.39, "CCSD(T)": 1.38}, {"member": "e⁻ + NbOCl3 → NbOCl2 + Cl⁻", "ωB97M-V": 0.81, "PBE0-D3(BJ)": 0.95, "r²SCAN-D4": 1.04, "B2GP-PLYP-D3(BJ)": 1.04, "CCSD(T)": 0.94}], "agreement": {"margin": 0.05, "all methods": {"on_each_member's_sign": {"agree": 3, "disagree": 0}, "on_each_pair's_order": {"agree": 2, "disagree": 1}}, "PBE0-D3(BJ) against ωB97M-V": {"on_each_member's_sign": {"agree": 3, "disagree": 0}, "on_each_pair's_order": {"agree": 2, "disagree": 1}, "mean_difference": 0.0267, "mean_absolute_difference_as_percent_of_the_mean_size": 8.6, "mean_absolute_difference_in_changes_between_members_as_percent_of_their_mean_size": 54.8}, "r²SCAN-D4 against ωB97M-V": {"on_each_member's_sign": {"agree": 3, "disagree": 0}, "on_each_pair's_order": {"agree": 2, "disagree": 1}, "mean_difference": 0.1, "mean_absolute_difference_as_percent_of_the_mean_size": 11.9, "mean_absolute_difference_in_changes_between_members_as_percent_of_their_mean_size": 61.9}, "B2GP-PLYP-D3(BJ) against ωB97M-V": {"on_each_member's_sign": {"agree": 3, "disagree": 0}, "on_each_pair's_order": {"agree": 2, "disagree": 0, "too_close_to_tell": 1}, "mean_difference": 0.137, "mean_absolute_difference_as_percent_of_the_mean_size": 13.6, "mean_absolute_difference_in_changes_between_members_as_percent_of_their_mean_size": 50.0}, "CCSD(T) against ωB97M-V": {"on_each_member's_sign": {"agree": 3, "disagree": 0}, "on_each_pair's_order": {"agree": 2, "disagree": 0, "too_close_to_tell": 1}, "mean_difference": 0.0733, "mean_absolute_difference_as_percent_of_the_mean_size": 11.3, "mean_absolute_difference_in_changes_between_members_as_percent_of_their_mean_size": 50.0}}}, {"quantity": "the threshold at 0 K of dissociative ionisation, in eV", "methods_and_checks": ["A threshold is the least energy that an electron has to bring for the parts at rest, with no barrier or resonance calculated, and a negative one means that the step gives out energy. Single points in PySCF, in a triple-zeta basis with diffuse functions (quadruple zeta for CCSD(T)), on ωB97X-D3(BJ) structures, with a shared spin–orbit shift and, unless the value is vertical, zero-point energy. A member may never have been made. Each ion has the lowest form that any start reached. Other isomers weren't searched for, and may lie lower. The check that follows covers only the members that are marked as within it. On 16 measured thresholds of dissociative ionisation (of halomethanes, three hydrides and three carbonyls), ωB97M-V is off by a mean of 0.25 eV (2.1%), which passes the limit of 3% that was set beforehand, as do its trends."], "members": [{"member": "e⁻ + NbOCl → NbO⁺ + Cl + 2 e⁻", "ωB97M-V": 11.54, "PBE0-D3(BJ)": 11.68, "r²SCAN-D4": 12.0, "B2GP-PLYP-D3(BJ)": 11.62, "CCSD(T)": 11.62}, {"member": "e⁻ + NbOCl2 → NbOCl⁺ + Cl + 2 e⁻", "ωB97M-V": 12.71, "PBE0-D3(BJ)": 12.71, "r²SCAN-D4": 12.79, "B2GP-PLYP-D3(BJ)": 12.69, "CCSD(T)": 12.74}, {"member": "e⁻ + NbOCl3 → NbOCl2⁺ + Cl + 2 e⁻", "ωB97M-V": 13.13, "PBE0-D3(BJ)": 13.1, "r²SCAN-D4": 13.14, "B2GP-PLYP-D3(BJ)": 13.09, "CCSD(T)": 13.12}], "agreement": {"margin": 0.05, "all methods": {"on_each_member's_sign": {"agree": 3, "disagree": 0}, "on_each_pair's_order": {"agree": 3, "disagree": 0}}, "PBE0-D3(BJ) against ωB97M-V": {"on_each_member's_sign": {"agree": 3, "disagree": 0}, "on_each_pair's_order": {"agree": 3, "disagree": 0}, "mean_difference": 0.0367, "mean_absolute_difference_as_percent_of_the_mean_size": 0.5, "mean_absolute_difference_in_changes_between_members_as_percent_of_their_mean_size": 10.7}, "r²SCAN-D4 against ωB97M-V": {"on_each_member's_sign": {"agree": 3, "disagree": 0}, "on_each_pair's_order": {"agree": 3, "disagree": 0}, "mean_difference": 0.183, "mean_absolute_difference_as_percent_of_the_mean_size": 1.5, "mean_absolute_difference_in_changes_between_members_as_percent_of_their_mean_size": 28.3}, "B2GP-PLYP-D3(BJ) against ωB97M-V": {"on_each_member's_sign": {"agree": 3, "disagree": 0}, "on_each_pair's_order": {"agree": 3, "disagree": 0}, "mean_difference": 0.00667, "mean_absolute_difference_as_percent_of_the_mean_size": 0.4, "mean_absolute_difference_in_changes_between_members_as_percent_of_their_mean_size": 7.5}, "CCSD(T) against ωB97M-V": {"on_each_member's_sign": {"agree": 3, "disagree": 0}, "on_each_pair's_order": {"agree": 3, "disagree": 0}, "mean_difference": 0.0333, "mean_absolute_difference_as_percent_of_the_mean_size": 0.3, "mean_absolute_difference_in_changes_between_members_as_percent_of_their_mean_size": 5.7}}}, {"quantity": "the threshold at 0 K of dissociative attachment, with the electron on what remains, in eV", "methods_and_checks": ["A threshold is the least energy that an electron has to bring for the parts at rest, with no barrier or resonance calculated, and a negative one means that the step gives out energy. Single points in PySCF, in a triple-zeta basis with diffuse functions (quadruple zeta for CCSD(T)), on ωB97X-D3(BJ) structures, with a shared spin–orbit shift and, unless the value is vertical, zero-point energy. A member may never have been made. Each ion has the lowest form that any start reached. Other isomers weren't searched for, and may lie lower. Thresholds of attachment aren't checked against measurements."], "members": [{"member": "e⁻ + NbOCl → NbO⁻ + Cl", "note": "In the reference determinant of B2GP-PLYP-D3(BJ), NbO⁻ is a mixture of spins (⟨S²⟩ is 2.24, against 2.00 for a pure triplet), which makes B2GP-PLYP-D3(BJ) less sure.", "ωB97M-V": 3.41, "PBE0-D3(BJ)": 3.48, "r²SCAN-D4": 3.65, "B2GP-PLYP-D3(BJ)": 3.48, "CCSD(T)": 3.18}, {"member": "e⁻ + NbOCl2 → NbOCl⁻ + Cl", "ωB97M-V": 3.18, "PBE0-D3(BJ)": 3.11, "r²SCAN-D4": 3.25, "B2GP-PLYP-D3(BJ)": 3.32, "CCSD(T)": 3.19}, {"member": "e⁻ + NbOCl3 → NbOCl2⁻ + Cl", "note": "The singlet of NbOCl2⁻ lies too close to its triplet to be sure of its spin.", "ωB97M-V": 2.23, "PBE0-D3(BJ)": 2.35, "r²SCAN-D4": 2.59, "B2GP-PLYP-D3(BJ)": 2.55, "CCSD(T)": 2.39}], "agreement": {"margin": 0.05, "all methods": {"on_each_member's_sign": {"agree": 3, "disagree": 0}, "on_each_pair's_order": {"agree": 2, "disagree": 0, "too_close_to_tell": 1}}, "PBE0-D3(BJ) against ωB97M-V": {"on_each_member's_sign": {"agree": 3, "disagree": 0}, "on_each_pair's_order": {"agree": 3, "disagree": 0}, "mean_difference": 0.04, "mean_absolute_difference_as_percent_of_the_mean_size": 2.9, "mean_absolute_difference_in_changes_between_members_as_percent_of_their_mean_size": 16.1}, "r²SCAN-D4 against ωB97M-V": {"on_each_member's_sign": {"agree": 3, "disagree": 0}, "on_each_pair's_order": {"agree": 3, "disagree": 0}, "mean_difference": 0.223, "mean_absolute_difference_as_percent_of_the_mean_size": 7.6, "mean_absolute_difference_in_changes_between_members_as_percent_of_their_mean_size": 24.6}, "B2GP-PLYP-D3(BJ) against ωB97M-V": {"on_each_member's_sign": {"agree": 3, "disagree": 0}, "on_each_pair's_order": {"agree": 3, "disagree": 0}, "mean_difference": 0.177, "mean_absolute_difference_as_percent_of_the_mean_size": 6.0, "mean_absolute_difference_in_changes_between_members_as_percent_of_their_mean_size": 21.2}, "CCSD(T) against ωB97M-V": {"on_each_member's_sign": {"agree": 3, "disagree": 0}, "on_each_pair's_order": {"agree": 2, "disagree": 0, "too_close_to_tell": 1}, "mean_difference": -0.02, "mean_absolute_difference_as_percent_of_the_mean_size": 4.5, "mean_absolute_difference_in_changes_between_members_as_percent_of_their_mean_size": 33.1}}}]}